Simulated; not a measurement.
{"formula": "BaAg3Sn", "space_group": "I4mm", "property": "plasma frequency and Fermi velocity", "method": {"name": "r²SCAN", "program": "The DFT code and BoltzTraP2 26.3.1", "known_error": "In our tests on 28 metals, its plasma frequencies missed the measured ones by 13% in the median and were mostly too high, most of all in the magnets Fe and FeSn, at 1.7 and 2.6 times the measured."}, "notes": ["BoltzTraP2 interpolated the bands from 380 irreducible k-points. The sums over the Fermi surface are at 300 K, without spin–orbit coupling. The plasma frequency is Drude's, unscreened. All electrons are taken to have one mean free path λ, which isn't calculated. Correlations that make electrons heavier are left out."], "values": {"plasma_frequency_eV": 3.35, "rms_fermi_velocity_1e5_m_per_s": 5.55, "resistivity_times_mean_free_path_1e-16_ohm_m2": 27.2, "lowest_plasma_frequency_eV": 3.23, "highest_plasma_frequency_eV": 3.56, "resistivity_times_mean_free_path_along_best_axis_1e-16_ohm_m2": 24.5, "resistivity_times_mean_free_path_along_worst_axis_1e-16_ohm_m2": 28.8}, "structure": {"cell": {"a": 5.021, "c": 10.369}, "sites": [["Ba", "2a", 0, 0, 0], ["Ag", "2a", 0, 0, 0.3674], ["Ag", "4b", 0, 0.5, 0.2441], ["Sn", "2a", 0, 0, 0.6346]], "relaxed_in": "r²SCAN", "starting_structure": "a calculated one from the Alexandria database"}, "ground_state": {"method": "r²SCAN", "program": "dft", "energy_above_hull_meV_per_atom": 61, "magnetic_order": "none"}, "notes_on_the_results": {"notes": ["The plasma frequency is 3.23 eV in the ab plane and 3.56 along c, with a root mean square of 3.35. On their own k-mesh, these sums have 0.36 states per eV and atom at the Fermi level.", "The resistivity times λ is 28.8 × 10⁻¹⁶ Ω m² in the ab plane and 24.5 along c, with a harmonic mean of 27.2.", "The remaining notes are on the crystal's structure and ground state.", "The crystal's relaxation began in space group Fmm2 with 5 atoms in the primitive cell, and ended within 0.03 Å of the higher symmetry of space group I4mm."]}, "run_times": {"this_property": ["r²SCAN single point with band energies, 4 runs (5 atoms, 400 k-points): from 43 s (bands at 66 k-points) to 90 s (bands at 320 k-points) on 4 vCPUs (Intel Xeon), summing to 4.6 min.", "r²SCAN single point with band energies (5 atoms, 400 k-points, bands at 380 k-points): 29 s on 16 vCPUs (Intel Xeon).", "BoltzTraP2, band interpolation and Boltzmann transport, 3 runs (5 atoms): from 6 s (3 bands, 66 irreducible k-points) to 8 s (4 bands, 380 irreducible k-points) on 4 vCPUs (Intel Xeon), summing to 21 s.", "Together these used 27 vCPU-minutes."]}}